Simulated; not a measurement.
{"formula": "SrIrIn3", "space_group": "P2_1/m", "property": "relaxed structure and formation energy", "method": {"name": "r²SCAN", "program": "dft", "known_error": "On alloys and other crystals with few anions or none in our tests, it missed measured formation enthalpies by 0.05 eV per atom and volumes by 1.5% on average. Its competing phases and elements may have used any of our builds. Put on one zero, their energies agreed within 0.13 meV per atom in nine of ten, but about one magnetic run in fifty ended in another state."}, "notes": ["A learned potential took the relaxation's first steps, and DFT finished it. No distortion of lower symmetry was looked for, except any that an order of spins or orbitals brings, so the crystal may be unstable against one.", "The values with spin–orbit coupling rest on a further run, with no atom moved. All the others leave it out.", "The hull is built from a list of measured and predicted phases of these elements, in the same method. Most of those were relaxed by a learned potential and then loosely by DFT, which in a few left the potential's cell as it was.", "In our tests the cohesive energies of 22 transition metals missed by 0.4 eV per atom on average, and a compound carries its elements' errors in proportion.", "The states at the Fermi level are averaged over about 0.1 eV.", "A label such as In1 counts that element's sites, in the structure's order.", "The formation energy is relative to fcc Sr (ferromagnetic in r²SCAN, unlike the real metal; the moments lower that metal by about 8 meV per Sr atom), fcc Ir and tetragonal In."], "values": {"formation_energy_eV_per_atom": -0.449, "energy_above_hull_meV_per_atom": 49, "cohesive_energy_eV_per_atom": 3.67, "band_gap_eV": 0.0, "states_at_fermi_level_per_eV_per_atom": 0.44, "unenhanced_sommerfeld_coefficient_mJ_per_K2_per_mol_of_atoms": 1.04, "density_g_per_cm3": 8.33, "volume_Å3_per_atom": 24.88, "magnetic_order": "none", "formation_energy_with_spin_orbit_eV_per_atom": -0.446, "band_gap_with_spin_orbit_eV": 0.0, "states_at_fermi_level_with_spin_orbit_per_eV_per_atom": 0.46, "dimensions_of_bonding": 3, "is_polar": false, "nearest_neighbours_Å": {"Ir–In": 2.68, "Sr–Ir": 3.33}, "neighbours": {"Sr": "2 Ir at 3.33 Å, 11 In at 3.38 to 4.01 Å and 2 Sr at 4.19 Å [2 more Ir at 4.18 to 4.30 Å]", "Ir": "7 In at 2.68 to 2.84 Å and 2 Sr at 3.33 Å", "In1": "1 Ir at 2.68 Å, 7 In at 3.17 to 3.38 Å and 4 Sr (2 at 3.59, 1 at 3.88 and 1 at 4.00 Å)", "In2": "3 Ir (1 at 2.72 and 2 at 2.79 Å), 6 In at 3.03 to 3.38 Å and 3 Sr (2 at 3.38 and 1 at 3.49 Å)", "In3": "3 Ir (1 at 2.72 and 2 at 2.84 Å), 5 In (1 at 3.03, 2 at 3.24 and 2 at 3.27 Å) and 4 Sr (2 at 3.40, 1 at 3.60 and 1 at 4.01 Å)"}, "lowest_mixture_of_other_formulas": [{"formula": "SrIrIn4", "space_group": "Pmma", "share_of_atoms": 0.6, "formation_energy_eV_per_atom": -0.48, "structure_is_from": "the Materials Project"}, {"formula": "SrIrIn2", "space_group": "Cmcm", "share_of_atoms": 0.4, "formation_energy_eV_per_atom": -0.525, "structure_is_from": "the Materials Project"}], "energy_above_that_mixture_meV_per_atom": 49}, "structure": {"cell": {"a": 7.495, "b": 4.492, "c": 7.68, "beta": 105.74}, "sites": [["Sr", "2e", 0.206, 0.25, 0.179], ["Ir", "2e", 0.454, 0.25, 0.736], ["In", "2e", 0.0828, 0.25, 0.6544], ["In", "2e", 0.6475, 0.25, 0.4831], ["In", "2e", 0.6531, 0.25, 0.0895]], "relaxed_in": "r²SCAN", "before_relaxation": {"source": "a calculated one from the Alexandria database", "space_group": "P2_1/m", "cell": {"a": 7.55, "b": 4.516, "c": 7.75, "beta": 105.62}, "sites": [["Sr", "2e", 0.2068, 0.25, 0.1796], ["Ir", "2e", 0.4558, 0.25, 0.7373], ["In", "2e", 0.0821, 0.25, 0.6548], ["In", "2e", 0.648, 0.25, 0.4827], ["In", "2e", 0.6547, 0.25, 0.0895]]}}, "notes_on_the_results": {"notes": ["Another structure of this formula, one from Alexandria in space group Pnma, lies 30 meV per atom below the crystal. That structure has a formation energy of −0.479 eV per atom and 24.7 Å³ per atom, and is listed with 20 atoms in its primitive cell. On its own mesh of k-points, that structure's gap is zero in r²SCAN.", "No lower state came from starting with parallel or opposed spins."]}, "run_times": {"relaxation_and_ground_state": ["The learned potential PET-MAD, first guess at the structure, which DFT may not use (10 atoms): 12 s on 4 vCPUs (AMD EPYC).", "r²SCAN single point, 2 runs (10 atoms): 16 s (36 k-points, spin-polarised) and 20 s (128 k-points, light settings) on 4 vCPUs (Intel Xeon).", "r²SCAN single point, 8 runs: from 5 s (10 atoms, 128 k-points, spin-polarised, light settings) to 20 s (20 atoms, 64 k-points, spin-polarised, light settings) on 16 vCPUs, summing to 1.7 min.", "r²SCAN relaxation (10 atoms, 150 k-points, 5 steps): 24 s on 16 vCPUs (AMD EPYC).", "r²SCAN single point with band energies (10 atoms, 180 k-points, bands at 261 k-points): 12 s on 16 vCPUs (AMD EPYC).", "r²SCAN single point with density of states (10 atoms, 80 k-points, 640-point k-mesh for the density of states): 11 s on 16 vCPUs (AMD EPYC).", "r²SCAN+SOC single point with density of states (10 atoms, 80 k-points, 640-point k-mesh for the density of states): 77 s on 16 vCPUs (Intel Xeon).", "Together these used 64 vCPU-minutes."]}}